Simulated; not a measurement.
{"what": "Modifying a surface, as before an etch: added F, on bare Nb(100)", "coverage": "16 F atoms in the cell, which is 18.4 per nm², or 2 for each (1×1) cell of the unreconstructed face", "series": "The coverage changes, through 1, 2, 4, 6, 8, 12, 16 and 24 in the cell.", "method": "Plane-wave PAW DFT in our DFT code, with a smooth cutoff centred on 570 eV, a shifted 4×4 mesh, a dipole correction, and Gaussian smearing of 0.2 eV, extrapolated to zero. Slabs and gases were relaxed in r²SCAN+rVV10. RPBE and rev-vdW-DF2 are single points on the r²SCAN+rVV10 structures and lattice, and of those only rev-vdW-DF2 has dispersion. The cell keeps the untreated lattice, so a modified layer can be strained. Energies have no zero-point, thermal or spin–orbit terms, and none is a barrier. Each slab's energy had a search for lower electronic states, spin-polarised ones included. Each gas is the lowest of a few shapes, in each functional's own lowest spin, which needn't be the measured ground state.", "starting_surface": "Nb₅₆, over 86.8 Å². The slab was cut from the bulk crystal, with 7 atomic layers. The lowest 2 are held at the bulk's places.", "search": "Basin hopping with short anneals, on the learned potentials PET-MAD-XS and PET-MAD-S (1.6), which have no spin, tried 26,893 structures, with the added atoms on the surface, in its bonds and beneath it. The surface's own atoms could move, but none was added or lost. A structure didn't count if a molecule had come off, if two like added atoms had bonded, if one lay among the held atoms, or if it stood over 6 Å above the starting top. DFT calculated 16 of them and relaxed 2, with PET-MAD-S choosing the optimiser's steps. The lowest in this cell needn't be the real surface's form, nor one that it can reach.", "known_errors": "This kind's check against measurements passed for structures, and missed for energies and levels. In r²SCAN+rVV10, 25 bond lengths of adatoms on metals, Si and Ge were off by a mean 1.3% (0.03 Å), and the commonest site was right in all 30 layers, though for I on Ni(100) the lowest structure was a rebuilt one, and not the measured overlayer. It overbound H, O, Cl and I on metals by a mean 12% of the bond to the free atom (0.41 eV in 14 cases, against a mark of 8%), and by 28% in the four with a halogen. On those 14, rev-vdW-DF2 erred by 12% and RPBE by 5%. They take the lowest calculated coverage, which can be below the measured one. In r²SCAN+rVV10, eight changes of a work function, ionisation energy or electron affinity were off by a mean 38% (0.51 eV, against a mark of 25%), and 11 of 12 measured signs were right. The largest error was 87% (2.6 eV), for O on diamond, where the search found a rebuilt layer that the real surface needn't have. Against nine measured enthalpies of reactions among main-group gases, the bare electronic energies were off by a mean 2% (0.16 eV) in r²SCAN+rVV10, 8% in RPBE, 5% in rev-vdW-DF2 and 2% in HSE06. Against four of tungsten's fluorides, which also lack spin–orbit coupling, r²SCAN+rVV10 overbound by a mean 7% (0.9 eV). Removal energies haven't been checked against measurements, and aren't etch rates. They can jump by several eV between coverages, with how well the hole heals. Of about 1,600 whose remaining atoms another calculation also reached, a fifth were over 10% lower with the rest in its lowest known form. RPBE's removal energies can be far below the others'. In one test each on Si, TiN and HfO₂, relaxing the slabs in RPBE at its own volume raised them by 1, 5 and 19% (up to 0.65 eV), which closed under a fifth of that difference. A second search, twice as hard and from another seed, ended over 0.05 eV a cell above or below the first in 3 of 78 plain overlayers, and in 33 of 76 rebuilt layers. Those 33 differed by a median 3% of the mean reaction energy (0.04 eV), and four by over 10%. On the same structures and one k-point, VASP differed from our DFT code by a mean 0.7% in both 173 reaction energies (0.01 eV) and 100 removal energies (0.03 eV).", "doubts": ["Some of these results are doubtful; see the notes after them."], "lowest_structure_in_r²SCAN+rVV10": "The added atoms lie on the surface, and break none of its back bonds.", "reaction_energies_eV (negative is downhill)": [{"reaction": "1/2 F₂(g) → F(surface)", "mean_from_the_starting_surface": {"r²SCAN+rVV10": -4.74, "RPBE": -3.96, "rev-vdW-DF2": -4.39}, "methods_on_its_sign": "they agree", "mean_from_12_to_16_in_the_cell": {"r²SCAN+rVV10": -4.3, "RPBE": -3.29, "rev-vdW-DF2": -3.9}}, {"reaction": "F(g) → F(surface)", "mean_from_the_starting_surface": {"r²SCAN+rVV10": -5.61, "RPBE": -4.94, "rev-vdW-DF2": -5.57}, "methods_on_its_sign": "they agree"}, {"reaction": "HF(g) → F(surface) + 1/2 H₂(g)", "mean_from_the_starting_surface": {"r²SCAN+rVV10": -1.93, "RPBE": -1.27, "rev-vdW-DF2": -1.68}, "methods_on_its_sign": "they agree"}], "taking_off_an_atom": {"about": "The energy to take one atom of the surface into the gas, alone or with ligands from within 5 Å. PET-MAD-S ranked up to 12 unlike atoms that have enough within that reach, mostly with only their own and the nearest others, and DFT relaxed what the easiest of those left behind. That had no further search, so each value is an upper bound on its reaction's energy in this cell. A lone atom was taken from a modified site. Bonds and moves are net changes, since a like atom can drop into the hole. Only these products were tried.", "from_this_surface": [{"leaves_as": "Nb(g)", "its_unpaired_electrons_in_r²SCAN+rVV10": 5, "energy_eV": {"r²SCAN+rVV10": 8.27, "RPBE": 7.34, "rev-vdW-DF2": 8.63}, "methods_on_the_sign": "they agree", "bonds_cut": {"Nb–Nb": 4, "Nb–F": 2}, "atoms_tried": 3, "largest_move_of_the_rest_Å": 0.32}, {"leaves_as": "NbF₃(g)", "its_unpaired_electrons_in_r²SCAN+rVV10": 2, "energy_eV": {"r²SCAN+rVV10": 5.61, "RPBE": 2.98, "rev-vdW-DF2": 5.02}, "methods_on_the_sign": "they agree", "bonds_cut": {"Nb–Nb": 4, "Nb–F": 4}, "net_bonds_gained_by_the_rest": {"Nb–F": -1}, "its_ligands": "It had 3 of its 3 ligands already.", "atoms_tried": 4, "largest_move_of_the_rest_Å": 0.65}, {"leaves_as": "NbF₅(g)", "its_unpaired_electrons_in_r²SCAN+rVV10": 0, "energy_eV": {"r²SCAN+rVV10": 4.33, "RPBE": 0.46, "rev-vdW-DF2": 3.09}, "methods_on_the_sign": "they agree", "bonds_cut": {"Nb–Nb": 4, "Nb–F": 10}, "net_bonds_gained_by_the_rest": {"Nb–Nb": 1, "Nb–F": -1}, "its_ligands": "It had 4 of its 5 ligands, but by the net change it left 1 of those behind, and took 2 from other atoms.", "atoms_tried": 4, "largest_move_of_the_rest_Å": 2.51}], "from_the_starting_surface": [{"leaves_as": "Nb(g)", "its_unpaired_electrons_in_r²SCAN+rVV10": 5, "energy_eV": {"r²SCAN+rVV10": 7.13, "RPBE": 6.56, "rev-vdW-DF2": 7.65}, "methods_on_the_sign": "they agree", "bonds_cut": {"Nb–Nb": 4}, "atoms_tried": 3, "largest_move_of_the_rest_Å": 0.21, "doubts": ["Some of these results are doubtful; see the notes after them."], "notes_on_the_results": {"doubts": ["It's magnetic in r²SCAN+rVV10 (2.5 μB over all atoms) but hardly or not at all in RPBE, so that may be r²SCAN's known excess of magnetism."]}}]}, "the_modified_layer": {"about": "All in r²SCAN+rVV10, as means over each group. For the surface's own atoms, two numbers are the values before and after the modification. Bonds are judged by distance. A back bond joins two of the starting surface's atoms, other than H and terminal groups, and counts as broken once it's 25% longer or another atom has gone into it. ICOHP (more negative for a stronger covalent bond, and not a bond energy) and the bond order ICOBI come from our DFT code's own, still provisional projection, and compare only between bonds of the same elements. Bader's charges are left out where their basins are in doubt. Löwdin's depend on the projection, and show only trends.", "added_atoms": [{"atoms": "12 F, bonded to 2 Nb", "height_over_those_Å": 1.32, "Bader_charge_e": -0.69, "Löwdin_charge_e": -0.43, "F–Nb": {"length_Å": 2.068, "range_Å": [2.03, 2.09], "ICOHP_eV": -3.42, "ICOBI": 0.38}}, {"atoms": "4 F, bonded to 4 Nb", "height_over_those_Å": 0.7, "Bader_charge_e": -0.79, "Löwdin_charge_e": -0.39, "F–Nb": {"length_Å": 2.187, "range_Å": [2.1, 2.33], "ICOHP_eV": -2.25, "ICOBI": 0.22}}], "lowest_and_highest_added_atom_over_the_starting_top_Å": [0.13, 1.73], "mean_distance_to_the_nearest_like_added_atom_Å": {"F": 2.59}, "the_surface's_atoms": [{"atoms": "4 Nb, bonded to 1 F of the added atoms", "rise_Å": -0.05, "Bader_charge_e": [0.01, 0.19], "change_of_Löwdin_charge_e": 0.09, "back_bonds_an_atom": {"before": 8.0, "kept": 8.0}, "kept_back_bonds": {"to": "Nb", "length_Å": [2.797, 2.926], "ICOHP_eV": [-2.04, -1.77], "ICOBI": [0.54, 0.463]}}, {"atoms": "2 Nb, bonded to 2 F of the added atoms", "rise_Å": -0.08, "Bader_charge_e": [0.01, 0.34], "change_of_Löwdin_charge_e": 0.25, "back_bonds_an_atom": {"before": 8.0, "kept": 8.0}, "kept_back_bonds": {"to": "Nb", "length_Å": [2.797, 3.021], "ICOHP_eV": [-2.04, -1.46], "ICOBI": [0.54, 0.397]}}, {"atoms": "8 Nb, bonded to 4 F of the added atoms", "rise_Å": 0.39, "Bader_charge_e": [-0.1, 1.21], "change_of_Löwdin_charge_e": 0.88, "back_bonds_an_atom": {"before": 4.8, "kept": 4.8, "new": {"Nb": 2.0}}, "kept_back_bonds": {"to": "Nb", "length_Å": [2.8, 3.105], "ICOHP_eV": [-2.1, -1.37], "ICOBI": [0.626, 0.385]}}], "broken_back_bonds_in_the_cell": 0, "the_cell's_net_and_summed_absolute_moments_μB": {"before": [0.0, 4.4]}}, "levels_eV": {"work_function_before_and_after": {"r²SCAN+rVV10": [3.66, 5.8], "RPBE": [3.42, 5.48], "rev-vdW-DF2": [3.86, 5.86]}, "its_change": {"r²SCAN+rVV10": 2.14, "RPBE": 2.06, "rev-vdW-DF2": 2.0}}, "other_structures": {"others_that_r²SCAN+rVV10_relaxed_to_within_0.01_to_0.2_eV_a_cell": 0, "some_with_other_sites_or_bonds (which needn't be the next lowest)": [{"r²SCAN+rVV10_energy_above_this_one_eV_a_cell": 1.2, "added_atoms": "6 F bonded to 2 Nb; 4 F bonded to 3 Nb; 3 F bonded to 1 Nb; 3 F bonded to 2 Nb, with at least one of those over 0.6 Å above it. Broken bonds of the surface's own: 5."}]}, "structure": {"about": "Relaxed in r²SCAN+rVV10, in Cartesian Å, and without its 32 deepest atoms.", "cell": [[9.317, 0.0, 0.0], [0.0, 9.317, 0.0], [0.0, 0.0, 29.0]], "added": ["F 0.81 8.08 13.44", "F 8.08 0.81 13.44", "F 3.86 5.91 13.44", "F 8.52 3.42 13.44", "F 5.47 1.25 13.44", "F 1.25 5.47 13.44", "F 5.91 3.86 13.44", "F 3.42 8.52 13.44", "F 3.36 3.36 13.39", "F 1.31 1.31 13.39", "F 5.97 8.02 13.39", "F 8.02 5.97 13.39", "F 1.29 3.38 11.84", "F 8.04 8.04 11.84", "F 3.38 1.29 11.84", "F 5.95 5.95 11.84"], "others": ["Nb 1.93 9.11 12.10", "Nb 9.10 1.93 12.10", "Nb 6.59 0.22 12.10", "Nb 0.22 6.59 12.10", "Nb 2.74 4.88 12.10", "Nb 4.45 7.39 12.10", "Nb 4.88 2.74 12.10", "Nb 7.39 4.45 12.10", "Nb 2.33 6.99 10.22", "Nb 6.99 2.33 10.22", "Nb 9.21 9.21 10.21", "Nb 4.78 4.78 10.21", "Nb 4.55 0.12 10.21", "Nb 0.12 4.55 10.21", "Nb 6.99 6.99 10.18", "Nb 2.33 2.34 10.18", "Nb 0.02 6.96 8.59", "Nb 6.96 0.02 8.59", "Nb 2.30 9.31 8.59", "Nb 7.03 4.65 8.59", "Nb 4.65 7.03 8.59", "Nb 9.31 2.30 8.59", "Nb 4.67 2.37 8.59", "Nb 2.37 4.67 8.59"]}, "notes_on_the_results": {"doubts": ["Of the starting surface: It's magnetic in r²SCAN+rVV10 (4.4 μB over all atoms) but hardly or not at all in RPBE, so that may be r²SCAN's known excess of magnetism."]}, "run_times": ["r²SCAN+rVV10 relaxation of the starting surface in our DFT code, with other functionals' single points (56 atoms): 2,202 s on 32 vCPUs (AMD EPYC).", "r²SCAN+rVV10 relaxations of a gas in our DFT code, with other functionals' single points, 7 runs (1 to 6 atoms): 29 to 1,851 s each on 8 vCPUs (AMD EPYC, AMD EPYC 9755).", "relaxations with the treatment undone, on the learned potential PET-MAD-S (1.6): 21 s on 32 vCPUs (AMD EPYC 9755).", "r²SCAN+rVV10 relaxations of the surfaces that products leave behind, in our DFT code, with other functionals' single points, 2 runs (55 to 66 atoms): 3,825 to 6,557 s each on 32 vCPUs (Intel Xeon 6975P-C).", "basin hopping on the learned potentials PET-MAD-XS and PET-MAD-S (1.6), 2 runs (72 atoms): 1,845 to 2,017 s each on 16 vCPUs (AMD EPYC).", "r²SCAN+rVV10 relaxations of a coverage's candidates in our DFT code, with other functionals' single points (72 atoms): 17,047 s on 32 vCPUs (Intel Xeon 6975P-C)."]}